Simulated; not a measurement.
{"formula": "CaCO3", "space_group": "Pnma", "property": "point defect", "of": {"defect": "Cl on O's site", "site": ["O", "4c", 0.0972, 0.25, 0.5769]}, "method": {"name": "HSE06 supercell at one k-point, with the atoms held where r²SCAN left them after a search in PBEsol, and corrected for its size", "program": "VASP 6.6.1, with our DFT code for the band gap and the permittivities, and pydefect 0.10.1 for the correction"}, "notes": ["Charges from +1 to −1 were calculated, in a supercell of 80 atoms whose images lie 9.9 Å apart. There, at one mean-value k-point, away from Γ, VASP relaxed twelve defect structures with PBEsol, and then, with r²SCAN, the best at each charge that the defect held. A relaxation stops, often at its first step in the second functional, once it is predicted to gain under 4 meV more in the first or 8 meV in the second, and that gain is counted. One that runs out of steps may have up to 50 meV left. The size correction (after Kumagai and Oba) uses a static permittivity of 6.9 to 12.1 by axis. Of two sites it is on the one that is lowest at a charge of +1, by 0.22 eV in PBEsol. Its other charges were started only there, and on another site its levels may differ.", "Only the nearest neighbours are listed, so longer bonds may be left out.", "The remaining notes are on the crystal's structure and ground state.", "The gap in r²SCAN is typically 20 to 30% too narrow, by our tests."], "caution": "Some of these results are doubtful; see the notes after them.", "structure": {"cell": {"a": 5.694, "b": 4.956, "c": 7.945}, "sites": [["Ca", "4c", 0.2404, 0.25, 0.0848], ["C", "4c", 0.0866, 0.25, 0.7377], ["O", "4c", 0.0972, 0.25, 0.5769], ["O", "8d", 0.0884, 0.0258, 0.8195]], "relaxed_in": "r²SCAN", "starting_structure": "a measured one from the Crystallography Open Database"}, "values": {"host_band_gap_eV": 6.22, "stable_charges": [1, -1], "transition_levels": [{"charges": "+1/-1", "above_valence_band_eV": 3.36, "below_conduction_band_eV": 2.86}]}, "ground_state": {"method": "r²SCAN", "program": "our DFT code", "energy_above_hull_meV_per_atom": 0, "magnetic_order": "none"}, "notes_on_the_results": {"notes": ["VASP then ran HSE06 on three of the defect's structures and on the perfect cell, with the atoms held. Those are the states that were stable in r²SCAN or might become so, and the hybrid hasn't tested any other charge. The valence-band top is the perfect cell's highest level, moved by r²SCAN's step from its k-point to the true top, and the gap of 6.2 eV is HSE06's by our DFT code.", "As the Fermi level rises through the gap, the defect's charge goes from +1 to −1. (+1/−1) lies 3.36 eV above the valence-band top and 2.86 eV below the conduction-band bottom. It takes more than one electron at once (negative U), and there the charge 0 lies 0.40 eV higher.", "Counting from the valence-band top, the study from r²SCAN's energies, in the same gap, has (+1/−1) at 3.29 eV.", "At a charge of +1, it has 1 C at 1.81 Å, where O had 1 C at 1.28 Å, and lies 0.3 Å off the site. At a charge of −1, it has 3 Ca at 2.59 to 2.71 Å, 1 C at 2.62 Å and 8 O at 2.75 to 3.12 Å, where O had 1 C at 1.28 Å, 6 O at 2.23 to 3.12 Å and 3 Ca at 2.40 to 2.65 Å, and lies 0.6 Å off the site, and one C atom has moved 0.9 Å away from the defect's site.", "HSE06 often makes so wide a gap too narrow, by a few tenths of an eV or, in the widest, by over 2 eV, so levels may lie further from one edge or both than is given, and one just inside the true gap may be missed."], "on_the_method": {"known_error": "Twenty donors' levels were 0.13 eV from measured ones on average, but the eight deeper than 0.1 eV were 0.3 off and the worst 1.2."}}, "run_times": {"this_property": ["Our DFT code, r²SCAN single point (20 atoms, 54 k-points): 15 s on 4 vCPUs (Intel Xeon).", "Our DFT code, HSE06 single point with band energies (20 atoms, 24 k-points, bands at 1 k-point): 47 s on 16 vCPUs (Intel Xeon).", "Our DFT code, r²SCAN single point with band energies (20 atoms, 90 k-points, bands at 4 k-points): 27 s on 4 vCPUs (Intel Xeon).", "Our DFT code, r²SCAN DFPT Γ-point phonons, permittivity and Born charges with their ground state (20 atoms, 54 k-points, further k-points of its own for the field's response): 48 s on 16 vCPUs (Intel Xeon).", "pydefect, finite-size charge corrections, 13 runs: 2 to 3 s each on 4 vCPUs, summing to 30 s.", "Its runs, timed or not, include those on the perfect crystal, and the semilocal search for the defect's structures."]}}